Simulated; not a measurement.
{"material": "GaN with Ca on 25% of the cation sites and Zr on 25% of the cation sites, stress-free", "series": ["GaN with 12 X on cation sites and 12 Zr on cation sites, in a cell of 48 formula units, stress-free: the element X changes", "GaN with 12 Ca on cation sites and 12 X on cation sites, in a cell of 48 formula units, stress-free: the element X changes", "GaN with n Ca on cation sites and n Zr on cation sites, in a cell of 48 formula units, stress-free: the number n changes"], "method": "Plane-wave PAW DFT in our DFT code, with static nuclei, in a neutral periodic cell of 48 formula units, Ga24Ca12Zr12N48. Structures were searched with the learned potential PET-MAD, which also proposed the steps, and relaxed on r²SCAN+rVV10's forces at the k-point (¼, ¼, ¼). Values in r²SCAN, PBEsol and LDA are each relaxed again in that functional, on its own lattice, and HSE06's are single points on the r²SCAN+rVV10 structures. Energies, gaps and charges are taken on four k-points that include Γ, after a search for lower electronic states, which also tries spin in the main method, and in the others if the gap is narrow. A gap is between the last filled and the first empty level there, a defect's included. The smooth cutoff is centred at 570 eV, or 510 eV in HSE06. The cell's size and c/a are free, and it keeps its hexagonal or cubic shape. The cations are in one fixed quasi-random arrangement. Coordinations are Hoppe's effective ones, with their weighted bond lengths. The layered structure is the wurtzite's own cell, relaxed with each column's mean buckling held at zero, so it needn't be a minimum. Rock salt and zinc blende have a quasi-random arrangement of their own. Two cells' levels are lined up by the mean electrostatic potential at their N atoms. There is no vibrational, surface or interface energy.", "known_errors": ["The checks against measurements give mean differences, for r²SCAN+rVV10 unless another method is named. Our marks were set beforehand. A value's is in brackets, and changes between compositions or stresses have to be within 50% of their size, with 80% going the right way.", "The lattice constant a, against AlScN and GaScN films: 0.8% off on 13 values (mark 1%); the changes are 31% off; 9 of 9 go the right way. This met our marks.", "The ratio c/a, against AlScN, AlBN, GaScN and ZnMgO films: 0.9% off on 20 values (mark 1.5%); the changes are 33% off; 12 of 12 go the right way. This met our marks.", "The HSE06 gap, against AlScN, AlBN, AlYN and ZnMgO films: 12% off on 13 values (mark 10%); the changes are 39% off; 7 of 8 go the right way. This missed our marks.", "The dopant's share past which rock salt is lower than wurtzite, against where it first appears in films: 33% off on 4 values (mark 25%). This missed our marks. It's 49% against 35 to 40% in AlScN, 37% against 58% in ZnMgO, and 19% against 30% in AlCrN.", "Other dopants weren't checked, nor the effects of vacancies or strain.", "VASP's r²SCAN+rVV10 differs by 1% on 7 energies (of 339 meV per formula unit on average).", "In undoped crystals, on 33 energies (of 350 meV per formula unit on average), the differences from the RPA are 3% for r²SCAN+rVV10, 5% for r²SCAN, 9% for PBEsol, 6% for LDA and 4% for HSE06.", "A doped cell's stress-free phases are searched twice, the second time harder. So a lower form may remain.", "Another quasi-random arrangement of the dopants changed 36 energies between phases by 5% on average, and 27 meV per formula unit at most."], "energy_over_the_wurtzite_phase_meV_per_formula_unit": {"layered hexagonal (held flat)": {"r²SCAN+rVV10": 125.9, "r²SCAN": 136.0, "PBEsol": 108.9, "LDA": 103.3, "HSE06": 136.1, "methods_agree_on_the_sign": "yes"}, "rock salt": {"r²SCAN+rVV10": 132.8, "r²SCAN": 173.7, "PBEsol": 121.5, "LDA": 103.6, "HSE06": 184.9, "methods_agree_on_the_sign": "yes"}, "zinc blende": {"r²SCAN+rVV10": 111.4, "r²SCAN": 109.5, "PBEsol": 102.7, "LDA": 105.9, "HSE06": 112.8, "methods_agree_on_the_sign": "yes"}}, "lowest_of_these": {"r²SCAN+rVV10": "wurtzite", "r²SCAN": "wurtzite", "PBEsol": "wurtzite", "LDA": "wurtzite", "HSE06": "wurtzite"}, "changes": {"from": "GaN, stress-free", "the layered hexagonal (held flat) phase's energy over the wurtzite phase's, in meV per formula unit": {"r²SCAN+rVV10": -364.3, "r²SCAN": -359.4, "PBEsol": -359.2, "LDA": -383.7, "HSE06": -353.6, "methods_agree_on_the_sign": "yes"}, "the rock salt phase's energy over the wurtzite phase's, in meV per formula unit": {"r²SCAN+rVV10": -758.5, "r²SCAN": -773.4, "PBEsol": -739.0, "LDA": -777.0, "HSE06": -770.2, "methods_agree_on_the_sign": "yes"}, "the zinc blende phase's energy over the wurtzite phase's, in meV per formula unit": {"r²SCAN+rVV10": 97.7, "r²SCAN": 95.5, "PBEsol": 91.1, "LDA": 95.1, "HSE06": 93.9, "methods_agree_on_the_sign": "yes"}, "the wurtzite phase's gap, in eV": {"r²SCAN+rVV10": -0.58, "r²SCAN": -0.56, "PBEsol": -0.48, "LDA": -0.6, "HSE06": -0.72, "methods_agree_on_the_sign": "yes"}, "the wurtzite phase's last filled and first empty levels, in eV": {"HSE06": [0.11, -0.61]}}, "phases": {"wurtzite": {"search": "PET-MAD relaxed 51 starts, of which 51 kept this phase, and r²SCAN+rVV10 refined 2.", "r²SCAN+rVV10": {"a_A": 3.467, "c_A": 5.272, "c_over_a": 1.521, "mean_u": 0.3965, "least_and_most_buckling_of_a_column_A": [0.24, 0.75], "volume_per_cation_site_A3": 27.44, "by_element": {"Ga": {"coordination": 3.9, "bond_A": 1.971, "bader_charge_e": 1.62}, "Ca": {"coordination": 4.0, "bond_A": 2.32, "bader_charge_e": 1.45}, "Zr": {"coordination": 3.8, "bond_A": 2.069, "bader_charge_e": 2.25}, "N": {"coordination": 3.4, "bond_A": 2.027, "bader_charge_e": -1.74}}}, "r²SCAN": {"a_A": 3.471, "c_A": 5.304}, "PBEsol": {"a_A": 3.462, "c_A": 5.275}, "LDA": {"a_A": 3.437, "c_A": 5.197}, "gap_eV": {"r²SCAN+rVV10": 1.79, "r²SCAN": 1.8, "PBEsol": 1.41, "LDA": 1.53, "HSE06": 2.54}}, "layered hexagonal (held flat)": {"r²SCAN+rVV10": {"a_A": 3.608, "c_A": 4.704, "c_over_a": 1.304, "mean_u": 0.5, "least_and_most_buckling_of_a_column_A": [0.0, 0.0], "volume_per_cation_site_A3": 26.51, "by_element": {"Ga": {"coordination": 3.7, "bond_A": 1.994, "bader_charge_e": 1.62}, "Ca": {"coordination": 4.7, "bond_A": 2.332, "bader_charge_e": 1.44}, "Zr": {"coordination": 4.4, "bond_A": 2.123, "bader_charge_e": 2.3}, "N": {"coordination": 3.7, "bond_A": 2.074, "bader_charge_e": -1.74}}}, "r²SCAN": {"a_A": 3.613, "c_A": 4.731}, "PBEsol": {"a_A": 3.609, "c_A": 4.678}, "LDA": {"a_A": 3.579, "c_A": 4.628}, "gap_eV": {"r²SCAN+rVV10": 1.49, "r²SCAN": 1.52, "PBEsol": 1.16, "LDA": 1.09, "HSE06": 2.15}, "last_filled_and_first_empty_levels'_shifts_from_the_wurtzite_phase_eV": {"HSE06": [0.2, -0.18]}}, "rock salt": {"search": "PET-MAD relaxed 75 starts, of which 75 kept this phase, and r²SCAN+rVV10 refined 7.", "r²SCAN+rVV10": {"a_A": 4.569, "volume_per_cation_site_A3": 23.84, "by_element": {"Ga": {"coordination": 4.2, "bond_A": 2.04, "bader_charge_e": 1.6}, "Zr": {"coordination": 5.6, "bond_A": 2.212, "bader_charge_e": 2.36}, "Ca": {"coordination": 5.7, "bond_A": 2.429, "bader_charge_e": 1.45}, "N": {"coordination": 4.2, "bond_A": 2.133, "bader_charge_e": -1.75}}}, "r²SCAN": {"a_A": 4.59}, "PBEsol": {"a_A": 4.558}, "LDA": {"a_A": 4.516}, "gap_eV": {"r²SCAN+rVV10": 1.99, "r²SCAN": 2.0, "PBEsol": 1.61, "LDA": 1.59, "HSE06": 2.69}, "last_filled_and_first_empty_levels'_shifts_from_the_wurtzite_phase_eV": {"HSE06": [-0.23, -0.07]}}, "zinc blende": {"search": "PET-MAD relaxed 51 starts, of which 51 kept this phase, and r²SCAN+rVV10 refined 2.", "r²SCAN+rVV10": {"a_A": 4.8, "volume_per_cation_site_A3": 27.65, "by_element": {"Ga": {"coordination": 3.9, "bond_A": 1.976, "bader_charge_e": 1.59}, "Zr": {"coordination": 3.9, "bond_A": 2.07, "bader_charge_e": 2.24}, "Ca": {"coordination": 3.9, "bond_A": 2.297, "bader_charge_e": 1.44}, "N": {"coordination": 3.5, "bond_A": 2.033, "bader_charge_e": -1.71}}}, "r²SCAN": {"a_A": 4.812}, "PBEsol": {"a_A": 4.796}, "LDA": {"a_A": 4.751}, "gap_eV": {"r²SCAN+rVV10": 1.56, "r²SCAN": 1.56, "PBEsol": 1.19, "LDA": 1.3, "HSE06": 2.29}, "last_filled_and_first_empty_levels'_shifts_from_the_wurtzite_phase_eV": {"HSE06": [-0.05, -0.3]}}}, "r²SCAN+rVV10_structure_of_the_wurtzite_phase": {"cell_A": [[10.401, 0.0, 0.0], [0.0, 12.01, 0.0], [0.0, 0.0, 10.544]], "fractional_positions": {"Ga": "0.9944 0.0027 0.0029; 0.1704 0.2406 0.9985; 0.9973 0.0159 0.5004; 0.1483 0.2581 0.5070; 0.9918 0.1774 0.7534; 0.1493 0.4080 0.7497; 0.9842 0.6594 0.2607; 0.9883 0.4934 0.5150; 0.9920 0.6562 0.7415; 0.3390 0.1770 0.2638; 0.5070 0.4132 0.2664; 0.5086 0.2538 0.5102; 0.5130 0.9275 0.2658; 0.5114 0.9218 0.7532; 0.8330 0.2488 0.9887; 0.6739 0.0029 0.5080; 0.8393 0.2465 0.5133; 0.6722 0.1703 0.7474; 0.8277 0.4121 0.7474; 0.6667 0.4919 0.9978; 0.8310 0.9136 0.2691; 0.6784 0.4948 0.5110; 0.8324 0.7433 0.5069; 0.6837 0.6576 0.7552", "Ca": "0.9967 0.1652 0.2316; 0.1606 0.4082 0.2386; 0.1588 0.9318 0.2362; 0.1560 0.9217 0.7522; 0.3474 0.0084 0.9992; 0.3391 0.0074 0.4844; 0.3311 0.1681 0.7255; 0.5075 0.4195 0.7390; 0.3277 0.4879 0.0012; 0.3215 0.6696 0.7466; 0.6968 0.0018 0.9964; 0.8425 0.7583 0.9907", "Zr": "0.9869 0.4944 0.9814; 0.1562 0.7490 0.0147; 0.1453 0.7515 0.4910; 0.5061 0.2561 0.9988; 0.5105 0.7482 0.9927; 0.3384 0.6672 0.2533; 0.3215 0.4841 0.4953; 0.5140 0.7516 0.5153; 0.6650 0.1610 0.2569; 0.8240 0.4150 0.2522; 0.6717 0.6660 0.2517; 0.8413 0.9214 0.7216", "N": "0.9586 0.9895 0.1806; 0.1907 0.2313 0.1793; 0.9936 0.1742 0.4488; 0.1414 0.4198 0.4542; 0.9861 0.0301 0.6807; 0.1348 0.2604 0.6893; 0.9979 0.1675 0.9471; 0.1401 0.3981 0.9435; 0.9714 0.5108 0.1803; 0.1525 0.7243 0.2172; 0.9772 0.6514 0.4461; 0.1364 0.9156 0.4573; 0.9893 0.4943 0.7035; 0.1322 0.7403 0.6786; 0.0145 0.6568 0.9264; 0.1532 0.9141 0.9864; 0.3657 0.0159 0.2348; 0.5032 0.2581 0.2072; 0.3301 0.2107 0.4512; 0.5201 0.4162 0.4555; 0.3536 0.9760 0.7031; 0.5265 0.2421 0.6855; 0.3371 0.1944 0.9403; 0.5166 0.4171 0.9553; 0.3560 0.5034 0.2354; 0.5082 0.7595 0.2015; 0.3358 0.6686 0.4585; 0.5355 0.9077 0.4496; 0.3030 0.4847 0.6848; 0.5319 0.7473 0.7062; 0.3300 0.6799 0.9763; 0.5246 0.9023 0.9358; 0.6730 0.9928 0.2180; 0.8107 0.2591 0.1782; 0.6765 0.1652 0.4517; 0.8327 0.4104 0.4512; 0.6679 0.0083 0.6950; 0.8307 0.2546 0.6977; 0.6755 0.1809 0.9345; 0.8196 0.4081 0.9379; 0.6589 0.4976 0.1943; 0.8346 0.7504 0.2160; 0.6749 0.6578 0.4486; 0.8343 0.9133 0.4618; 0.6942 0.5093 0.6885; 0.8361 0.7381 0.6938; 0.6685 0.6461 0.9451; 0.8696 0.9259 0.9045"}}, "run_times": ["one phase's search with PET-MAD, and its r²SCAN+rVV10 relaxations in our DFT code, 6 runs (96 atoms): 171 to 532 s each on 8 vCPUs (AMD EPYC, Intel Xeon).", "one route's r²SCAN+rVV10 relaxations and elastic bands in our DFT code, with starts and steps from PET-MAD (96 atoms): 1,410 s on 8 vCPUs (AMD EPYC).", "r²SCAN+rVV10 single points in our DFT code, with a search for lower electronic states and Bader charges (96 atoms): 696 s on 16 vCPUs (AMD EPYC).", "the phases, bands and saddle relaxed again in r²SCAN, in our DFT code, with steps from PET-MAD (96 atoms): 919 s on 8 vCPUs (AMD EPYC).", "r²SCAN single points in our DFT code, with a search for lower electronic states (96 atoms): 238 s on 16 vCPUs (AMD EPYC).", "the phases, bands and saddle relaxed again in PBEsol, in our DFT code, with steps from PET-MAD (96 atoms): 615 s on 8 vCPUs (AMD EPYC).", "PBEsol single points in our DFT code, with a search for lower electronic states (96 atoms): 84 s on 16 vCPUs (AMD EPYC).", "the phases, bands and saddle relaxed again in LDA, in our DFT code, with steps from PET-MAD (96 atoms): 831 s on 8 vCPUs (AMD EPYC).", "LDA single points in our DFT code, with a search for lower electronic states (96 atoms): 83 s on 16 vCPUs (AMD EPYC).", "HSE06 single points in our DFT code, with a search for lower electronic states (96 atoms): 108 s on one H200."]}